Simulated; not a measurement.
{"formula": "Mg2P2Se6", "space_group": "R-3", "property": "point defect", "of": {"defect": "Br on Se's site"}, "method": {"name": "HSE06 supercell at one k-point, with the atoms held where r²SCAN+rVV10 left them after a search in PBEsol, and corrected for its size", "program": "VASP 6.6.1, with our DFT code for the band gap and the permittivities, and pydefect 0.10.1 for the correction", "known_error": "Twenty donors' levels were 0.13 eV from measured ones on average, but the eight deeper than 0.1 eV were 0.3 off and the worst 1.2."}, "notes": ["Charges from +1 to −1 were calculated, in a supercell of 50 atoms whose images lie 10.0 Å apart. There, at one mean-value k-point, away from Γ, VASP relaxed eight defect structures with PBEsol, and then, with r²SCAN+rVV10, the best at each charge that the defect held. A relaxation stops, often at its first step in the second functional, once it is predicted to gain under 4 meV more in the first or 8 meV in the second, and that gain is counted. One that runs out of steps may have up to 50 meV left. The size correction (after Kumagai and Oba) uses a static permittivity of 5.0 to 10.5 by axis.", "Only the nearest neighbours are listed, so longer bonds may be left out.", "The remaining notes are on the crystal's structure and ground state.", "The gap in r²SCAN+rVV10 is typically 20 to 30% too narrow, by our tests."], "caution": "Some of these results are doubtful; see the notes after them.", "values": {"host_band_gap_eV": 3.01, "stable_charges": [1, 0, -1], "transition_levels": [{"charges": "+1/0", "above_valence_band_eV": 1.35, "below_conduction_band_eV": 1.66}, {"charges": "0/-1", "above_valence_band_eV": 1.52, "below_conduction_band_eV": 1.49}]}, "structure": {"cell": {"a": 6.394, "c": 20.234}, "sites": [["Mg", "6c", 0, 0, 0.1678], ["P", "6c", 0, 0, 0.4451], ["Se", "18f", 0.0016, 0.3384, 0.2514]], "relaxed_in": "r²SCAN+rVV10", "starting_structure": "a measured one from the Crystallography Open Database"}, "ground_state": {"method": "r²SCAN+rVV10", "program": "our DFT code", "energy_above_hull_meV_per_atom": 0, "magnetic_order": "none"}, "notes_on_the_results": {"notes": ["VASP then ran HSE06 on three of the defect's structures and on the perfect cell, with the atoms held. Those are the states that were stable in r²SCAN or might become so, and the hybrid hasn't tested any other charge. The valence-band top is the perfect cell's highest level, moved by r²SCAN's step from its k-point to the true top, and the gap of 3.0 eV is HSE06's by our DFT code.", "As the Fermi level rises through the gap, the defect's charge goes from +1 to 0, then −1. (+1/0) lies 1.35 eV above the valence-band top and 1.66 eV below the conduction-band bottom. (0/−1) lies 1.52 eV above the valence-band top and 1.49 eV below the conduction-band bottom.", "Counting from the valence-band top, the study from r²SCAN+rVV10's energies, in the same gap, has (+1/0) at 1.25 eV; (0/−1) at 1.59 eV.", "At a charge of +1, it has 1 P at 2.35 Å, where Se had 1 P at 2.19 Å. At a charge of 0, with one unpaired electron and 62% of the atoms' spin on one P and one Br, it has 2 Mg at 2.64 Å and 1 P at 2.78 Å, where Se had 1 P at 2.19 Å and 2 Mg at 2.74 Å, and lies 0.4 Å off the site. At a charge of −1, it has 2 Mg at 2.55 Å and 1 P at 3.00 Å, where Se had 1 P at 2.19 Å and 2 Mg at 2.74 Å, and lies 0.7 Å off the site.", "The charge 0 is stable by only 0.08 eV, which is within this method's error, so it may not be stable at all. HSE06 often makes so wide a gap too narrow, by a few tenths of an eV or, in the widest, by over 2 eV, so levels may lie further from one edge or both than is given, and one just inside the true gap may be missed."]}, "run_times": {"this_property": ["Our DFT code, r²SCAN single point, 2 runs (10 atoms): 6 s (50 k-points) and 24 s (196 k-points) on 4 vCPUs (Intel Xeon).", "Our DFT code, r²SCAN single point with band energies, 4 runs (10 atoms): from 7 s (50 k-points, bands at 45 k-points) to 22 s (50 k-points, bands at 65 k-points) on 4 vCPUs, summing to 48 s.", "Our DFT code, HSE06 single point with band energies (10 atoms, 50 k-points, bands at 4 k-points): 74 s on 16 vCPUs (AMD EPYC).", "Our DFT code, r²SCAN DFPT Γ-point phonons, permittivity and Born charges with their ground state (10 atoms, 81 k-points, further k-points of its own for the field's response): 52 s on 16 vCPUs (AMD EPYC).", "pydefect, finite-size charge corrections, 9 runs: 2 s each on 4 vCPUs (Intel Xeon), summing to 18 s.", "Its runs, timed or not, include those on the perfect crystal, and the semilocal search for the defect's structures."]}}